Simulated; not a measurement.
{"formula": "MgFeIr6", "space_group": "P4/mmm", "property": "relaxed structure and formation energy", "method": {"name": "r²SCAN", "program": "dft", "known_error": "On magnetic metals in our tests, it missed measured formation enthalpies by 0.08 eV per atom and volumes by 2% on average. Its competing phases and elements may have used any of our builds. Put on one zero, their energies agreed within 0.13 meV per atom in nine of ten, but about one magnetic run in fifty ended in another state."}, "notes": ["A learned potential took the relaxation's first steps, and DFT finished it. No distortion of lower symmetry was looked for, except any that an order of spins or orbitals brings, so the crystal may be unstable against one.", "The values with spin–orbit coupling rest on a further run, with no atom moved and the spins started along c. All the others leave it out.", "The hull is built from a list of measured and predicted phases of these elements, in the same method. Most of those were relaxed by a learned potential and then loosely by DFT, which in a few left the potential's cell as it was.", "In our tests the cohesive energies of 22 transition metals missed by 0.4 eV per atom on average, and a compound carries its elements' errors in proportion.", "The states at the Fermi level are averaged over about 0.1 eV.", "A label such as Ir1 counts that element's sites, in the structure's order.", "The formation energy is relative to hcp Mg, ferromagnetic bcc Fe and fcc Ir.", "Our list of phases has no other structure of this formula, so none was compared.", "r²SCAN puts the magnetic metals Cr, Fe and Co too low in energy beside many of their compounds, so one that has been made can seem unstable, most of all where that element is among its competing phases. In our tests, the formation energies of CoSb, Co₂P, Zr₂Co, HfCo₂, FeGe, FeSi and Cr₃Si lay about 0.1 to 0.2 eV per atom above measured ones, but those of Pt's alloys with Cr or Fe (CrPt₃, FePt, FePt₃ and Fe₃Pt) lay about as far below.", "r²SCAN can give a metal moments that are too large, or that the real one lacks, and can choose the wrong order."], "values": {"formation_energy_eV_per_atom": -0.116, "energy_above_hull_meV_per_atom": 82, "cohesive_energy_eV_per_atom": 6.26, "band_gap_eV": 0.0, "states_at_fermi_level_per_eV_per_atom": 0.83, "unenhanced_sommerfeld_coefficient_mJ_per_K2_per_mol_of_atoms": 1.96, "density_g_per_cm3": 18.13, "volume_Å3_per_atom": 14.12, "magnetic_order": "antiferromagnetic", "kind_of_order_is_decided_in_this_method": true, "net_moment_μB_per_formula_unit": 0.0, "formation_energy_with_spin_orbit_eV_per_atom": -0.122, "band_gap_with_spin_orbit_eV": 0.0, "states_at_fermi_level_with_spin_orbit_per_eV_per_atom": 0.86, "dimensions_of_bonding": 3, "is_polar": false, "nearest_neighbours_Å": {"Fe–Ir": 2.68, "Ir–Ir": 2.68, "Mg–Ir": 2.71}, "neighbours": {"Mg": "12 Ir (4 at 2.71 and 8 at 2.75 Å) [cuboctahedron]", "Fe": "12 Ir (8 at 2.68 and 4 at 2.71 Å) [cuboctahedron]", "Ir1": "4 Mg at 2.71 Å and 8 Ir at 2.75 Å [cuboctahedron]", "Ir2": "8 Ir at 2.68 Å and 4 Fe at 2.71 Å [cuboctahedron]", "Ir3": "2 Fe at 2.68 Å, 8 Ir (2 at 2.68, 4 at 2.71 and 2 at 2.75 Å) and 2 Mg at 2.75 Å [cuboctahedron]"}, "shortest_distances_of_other_pairs_Å": {"Mg–Mg": 3.84, "Fe–Fe": 3.84, "Mg–Fe": 3.84}, "lowest_mixture_of_other_formulas": [{"formula": "MgIr7", "space_group": "Fm-3m", "share_of_atoms": 0.5, "formation_energy_eV_per_atom": -0.155, "structure_is_from": "Alexandria"}, {"formula": "FeIr", "space_group": "Pm-3m", "share_of_atoms": 0.25, "formation_energy_eV_per_atom": -0.2, "structure_is_by_analogy": true}, {"formula": "MgIr3", "space_group": "Imm2", "share_of_atoms": 0.25, "formation_energy_eV_per_atom": -0.28, "structure_is_by_analogy": true}], "energy_above_that_mixture_meV_per_atom": 82}, "structure": {"cell": {"a": 3.835, "c": 7.681}, "sites": [["Mg", "1a", 0, 0, 0], ["Fe", "1b", 0, 0, 0.5], ["Ir", "1c", 0.5, 0.5, 0], ["Ir", "1d", 0.5, 0.5, 0.5], ["Ir", "4i", 0, 0.5, 0.2571]], "relaxed_in": "r²SCAN", "before_relaxation": {"source": "a calculated one from the Alexandria database", "space_group": "P4/mmm", "cell": {"a": 3.859, "c": 7.736}, "sites": [["Mg", "1a", 0, 0, 0], ["Fe", "1b", 0, 0, 0.5], ["Ir", "1c", 0.5, 0.5, 0], ["Ir", "1d", 0.5, 0.5, 0.5], ["Ir", "4i", 0, 0.5, 0.2582]]}}, "run_times": {"relaxation_and_ground_state": ["The learned potential PET-OMat, first guess at the structure, which DFT may not use (8 atoms): 9 s on 4 vCPUs (AMD EPYC).", "r²SCAN single point, 10 runs: from 9 s (8 atoms, 294 k-points, light settings) to 48 s (16 atoms, 196 k-points, spin-polarised, light settings) on 4 vCPUs (Intel Xeon), summing to 3.8 min.", "r²SCAN single point, 4 runs (16 atoms, spin-polarised): from 9 s (150 k-points, light settings) to 24 s (400 k-points) on 16 vCPUs, summing to 66 s.", "r²SCAN relaxation, 2 runs (spin-polarised): 7 s (8 atoms, 384 k-points, 5 steps) and 25 s (16 atoms, 160 k-points, 4 steps) on 16 vCPUs.", "r²SCAN single point with band energies (16 atoms, 400 k-points, bands at 164 k-points, spin-polarised): 66 s on 16 vCPUs (Intel Xeon).", "r²SCAN single point with density of states (16 atoms, 80 k-points, 640-point k-mesh for the density of states, spin-polarised): 50 s on 16 vCPUs (Intel Xeon).", "r²SCAN+SOC single point with density of states (16 atoms, 80 k-points, 640-point k-mesh for the density of states): 2.0 min on 16 vCPUs (Intel Xeon).", "Together these used 1.8 vCPU-hours."]}}